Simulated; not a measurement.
{"formula": "Nb4MoSb4", "space_group": "I4/m", "property": "optical response and colour of a metal", "method": {"name": "r²SCAN", "program": "dft", "known_error": "In our tests on 21 metals, its reflectance near 633 nm missed the measured one by 4 percentage points in the median, but by 19 to 28 in copper, TiN and AuAl₂, and in an earlier test by 38 in VN."}, "notes": ["The spectrum is that of independent particles, without local fields or spin–orbit coupling. The free electrons' damping isn't calculated, but taken as 0.1 eV. The transitions between bands are smeared by 0.1 eV, and their lifetimes, which would smooth peaks and dips, are left out.", "A reflectance is a flat surface's at normal incidence, and the colour is that of its mirror reflection in daylight. They and ε are means over polarisations. The film is free-standing and has that mean ε, and the sunlight is AM1.5G. The sphere is far smaller than the wavelength, and a value for a range is a mean over photon energy.", "The lowest plasmon is taken as the first energy at which ε₁ rises through zero with an ε₂ under 2, or under 5 if that zero is sharp. The strongest peak of energy loss can lie far higher. Over 8 eV ε₁ often grazes zero, so the plasmon can be many eV wide, and another zero could have counted. Its energy hasn't been tested against measurement."], "structure": {"cell": {"a": 10.282, "c": 3.618}, "sites": [["Nb", "8h", 0.3155, 0.3795, 0], ["Mo", "2a", 0, 0, 0], ["Sb", "8h", 0.057, 0.2909, 0]], "relaxed_in": "r²SCAN", "starting_structure": "a calculated one, made by putting other elements into a structure from the Materials Project or the Crystallography Open Database and relaxing it with the learned potential PET-OMat"}, "values": {"unscreened_plasma_energy_of_free_electrons_eV": 2.46, "least_unscreened_plasma_energy_over_polarisations_eV": 1.82, "polarisation_of_plasmon_and_onset": "across c", "lowest_plasmon_eV": 19.3, "interband_onset_eV": null, "reflectance_percent": {"450 nm": 47, "550 nm": 49, "633 nm": 51, "650 nm": 52}, "permittivity_at_633_nm": {"ε1": 4.3, "ε2": 20}, "interband_ε2": {"0.5 eV": 46, "0.75 eV": 41, "1 eV": 39, "1.25 eV": 33, "1.5 eV": 25, "2 eV": 20, "3 eV": 18, "5 eV": 12}, "colour_CIELAB": {"L*": 75, "a*": 2, "b*": 1, "C*": 2}, "sunlight_absorbed_by_an_opaque_piece_percent": 46, "daylight_through_a_10_nm_film_percent": 24, "width_of_hyperbolic_range_eV": 0.0, "absorption_of_a_small_sphere_in_water_um2_per_um3": {"400 to 700 nm": 12, "700 to 1350 nm": 4.6}, "mean_interband_ε2_from_800_to_2500_nm": 37}, "ground_state": {"method": "r²SCAN", "program": "dft", "energy_above_hull_meV_per_atom": 11, "magnetic_order": "none"}, "notes_on_the_results": {"notes": ["The free electrons' plasma energy is 2.46 eV (2.7 across c and 1.8 along c). The plasmon is given for light polarised across c, where the crystal conducts best. That polarisation's ε₁ first rises through zero at 0.48 eV, but with an ε₂ of 53 that is too damped to count as a plasmon. The lowest zero that is sharp, or has little loss, is the plasmon at 19.30 eV.", "For light polarised across c, the ε₂ of the transitions between bands is already over 1 at 0.3 eV, the lowest energy that is looked at, so no onset is given. A clear window, in which it stays under 1 just above the plasmon, is looked for only where the plasmon lies under 5 eV.", "At 633 nm, depending on the polarisation, it reflects 50% across c and 53% along c, a contrast of 3 points.", "The absorption of a small sphere of it in water has no strong, clear peak between 0.5 and 5 eV, but rises to 42 μm² per μm³ by 5 eV. The sphere's plasmon needs ε₁ near −3.5 and a small ε₂.", "From 1.38 eV to 1.79 eV, ε₁ is negative for one polarisation and positive for another, and that is the widest of several such stretches. But to count as hyperbolic it has to be larger in size than ε₂ in both, and no such range is 0.05 eV wide. Within that stretch it comes nearest at 1.56 eV, where ε is 8.9 + 22i across c and −3.2 + 31i along c."]}, "run_times": {"this_property": ["r²SCAN single point with independent-particle optics (9 atoms, 324 k-points, 162-point k-mesh for the optics, 144 bands, k·p interpolation between the k-points): 88 s on 4 vCPUs (AMD EPYC)."]}}